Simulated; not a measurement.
{"material": "amorphous SiO₂/largely crystalline HfO₂ with an oxide layer of 75% U and 25% Te", "family": "dipole layers between amorphous silica and largely crystalline hafnia", "design": {"dopant": "Te", "codopant": "U", "share": 75}, "added_cations_1e14_per_cm2": {"Te": 1.81, "U": 5.44}, "method": "Learned potentials made this structure. NEP89 quenched the two films, and PET-MAD relaxed them, and then, with every mass set to 25 u, melted the middle of the stack at 5000 K, held it at 3200 K for 4.5 ps, cooled it to 1400 K in 9 ps and then to 100 K, and relaxed it. r²SCAN at 500 eV (PAW, Γ point, dipole correction) then relaxed it for up to 12 steps, towards 0.12 eV/Å. Atoms tagged 0 stayed where the potentials put them, and those tagged 2 moved as one body. The undoped stacks' and crystalline oxides' values were calculated beforehand in the DFT code, with the same PAW files. A threshold shift is the vacuum step of a blank, which is the same stack with a layer of HfO₂, less this stack's.", "check_against_measurements": "This method missed its check: for six elements, differences between mean shifts were 0.32 V off, where 0.25 was allowed and predicting no change gives 0.44. That supports a large change's direction, and not its size. The other quantities are unchecked. No measured shift was compared for Te. No measured shift was compared for U.", "limits": "There is no silicon channel, gate metal or fixed charge, and the layer was put at the interface by hand. The potentials have no explicit long-range electrostatics. PET-MAD's energies favour large dipoles more than r²SCAN's do, so it probably exaggerates differences between layers. The slab's free faces can set its gap. The melt's height is fixed by an assumed volume for each oxide, which the added thickness mostly repeats.", "note": "This is one small glass. Its step scatters from glass to glass by 0.6 to 1.2 V, depending on the layer, so only the mean of many is a prediction. A state's shares are as the DFT code divides it among the atoms, and another division would give other shares.", "zero_of_the_shifts": "The blank only adds HfO₂ to HfO₂, which should shift nothing, yet its vacuum step lies 0.26 ± 0.05 V from that of the stack with no layer, for an unknown cause. So the zero of these shifts is unsure by about that much, and those from the blank were mostly more negative than the measured ones.", "threshold_shift_of_all_cells_V": {"mean": -0.305, "standard_error": 0.071, "cells": 121, "mean_from_the_stack_with_no_layer": -0.029}, "r2SCAN": {"vacuum_step_hafnia_less_silica_eV": -1.257, "slab_gap_eV": 1.083, "highest_filled_state_shares": {"O": 0.76, "Si": 0.0, "Hf": 0.04, "U": 0.03, "Te": 0.17}, "lowest_empty_state_shares": {"O": 0.09, "Si": 0.0, "Hf": 0.01, "U": 0.9, "Te": 0.0}, "threshold_shift_V": 0.241, "largest_force_left_eV_per_angstrom": 0.064, "dopants": {"Te": {"effective_coordination_number": 3.93, "oxygen_bond_angstrom": 1.988, "share_of_its_oxygens_on_Si": 0.0, "share_of_its_oxygens_on_Hf": 1.0}, "U": {"effective_coordination_number": 4.25, "oxygen_bond_angstrom": 1.985, "share_of_its_oxygens_on_Si": 0.25, "share_of_its_oxygens_on_Hf": 0.61}}, "Si_O_Si_bridges": 43, "oxygens_on_one_Si": 10, "O_O_bonds": 0}, "structure_from_the_learned_potentials": {"cell_angstrom": [10.5, 10.5, 30.0], "elements": "O Si O O O Si Si Si Si O O Si O O O O Si O O O O O O Si O Si O O O O O Si O O O O Si O O Si O O Si O Si Si O O O Si Si Si Si O Si Si O Si O O O Si Si O O O O O O O O O O Hf O O O Hf Hf Hf O O O Hf O O O O Hf Hf Hf Hf O Hf Hf O O O O O Hf Hf O O O Hf Hf Hf O O O O O O O Hf O O O O O O O Hf O O Hf Hf Hf O O Hf O O O O Hf O O O O O O Hf O U O Te Te O O U O O O O U O O U O O O O O O O U O O O U O O", "tags": "100111011111110000011000110101110111101010111000010100011101000001110001222211122121211111112122112221212221222211121112211212122111221122112212111111111111111111111111111111", "positions_angstrom": [[5.74, 9.922, 12.256], [4.524, 10.298, 5.697], [1.972, 4.996, 6.242], [3.048, 0.006, 9.426], [1.195, 4.13, 9.856], [2.667, 2.752, 12.399], [3.104, 3.962, 6.813], [8.034, 7.125, 10.616], [5.861, 8.908, 11.021], [1.195, 8.601, 9.902], [7.799, 3.36, 16.249], [2.483, 8.716, 13.117], [2.371, 1.422, 13.296], [7.266, 3.984, 10.687], [4.598, 0.019, 7.335], [3.506, 0.895, 5.033], [0.924, 6.164, 6.708], [7.426, 4.479, 6.09], [9.435, 8.549, 8.407], [7.627, 6.4, 12.002], [7.434, 8.602, 10.764], [1.912, 10.171, 6.638], [0.801, 6.593, 8.277], [9.848, 1.529, 6.041], [9.743, 2.403, 10.851], [4.963, 4.307, 13.799], [3.828, 8.836, 5.472], [9.403, 10.422, 12.212], [4.62, 3.964, 6.146], [7.114, 4.009, 19.029], [4.962, 4.49, 15.425], [0.056, 7.69, 9.223], [3.237, 8.404, 7.991], [9.594, 6.524, 16.671], [3.393, 5.536, 10.739], [1.923, 5.501, 15.032], [1.974, 9.91, 10.45], [7.57, 10.186, 7.29], [3.592, 3.604, 13.404], [2.565, 8.672, 6.517], [0.886, 0.559, 10.669], [9.697, 3.078, 6.447], [9.991, 9.7, 13.57], [4.983, 7.569, 11.249], [4.02, 6.474, 11.91], [2.15, 1.126, 5.916], [9.974, 0.565, 7.354], [9.91, 5.659, 6.324], [6.497, 2.114, 6.677], [2.838, 4.272, 9.875], [7.138, 0.727, 6.106], [9.799, 0.779, 10.875], [8.919, 4.444, 6.796], [8.658, 4.427, 8.414], [4.135, 9.626, 8.619], [7.295, 4.713, 9.253], [5.396, 9.402, 9.548], [0.231, 3.682, 11.102], [6.092, 4.233, 8.292], [2.823, 9.561, 11.775], [2.488, 2.455, 6.812], [8.942, 10.105, 8.172], [6.124, 3.7, 6.749], [1.508, 7.546, 6.034], [8.492, 1.073, 5.261], [7.256, 6.329, 9.434], [8.866, 0.267, 9.655], [9.638, 7.103, 10.409], [3.309, 4.565, 8.278], [6.03, 0.002, 5.161], [0.724, 1.404, 5.184], [3.254, 2.951, 10.845], [3.579, 2.626, 23.149], [5.329, 3.743, 23.43], [0.082, 5.153, 22.948], [5.322, 5.114, 24.899], [9.892, 9.266, 18.952], [5.578, 0.608, 18.293], [6.451, 7.528, 18.388], [7.082, 1.16, 24.54], [7.079, 10.403, 22.958], [8.518, 3.691, 21.197], [1.828, 10.364, 24.912], [8.728, 2.003, 15.174], [7.076, 7.877, 23.14], [5.326, 9.062, 21.362], [3.018, 6.714, 20.542], [4.927, 1.226, 14.393], [0.931, 2.905, 17.933], [3.573, 8.593, 20.464], [10.437, 10.352, 20.733], [1.61, 1.392, 15.155], [3.567, 5.154, 22.948], [7.997, 7.254, 15.344], [8.832, 3.742, 23.433], [8.826, 5.117, 24.9], [1.736, 9.188, 21.153], [4.178, 4.827, 18.041], [8.834, 10.364, 24.91], [5.329, 10.365, 24.913], [5.326, 8.995, 23.44], [3.927, 5.114, 20.151], [3.576, 10.402, 22.956], [6.308, 3.54, 13.409], [0.081, 2.627, 23.151], [3.572, 6.405, 24.534], [1.829, 3.744, 23.436], [8.657, 2.559, 19.473], [0.081, 10.404, 22.952], [0.075, 7.878, 23.143], [5.333, 2.307, 24.959], [1.821, 7.557, 24.963], [0.288, 6.387, 20.102], [4.289, 8.139, 18.58], [8.827, 9.149, 21.35], [3.58, 1.158, 24.54], [5.484, 4.157, 21.215], [10.409, 1.432, 19.011], [8.232, 5.558, 14.378], [1.832, 2.307, 24.967], [5.327, 7.554, 24.962], [2.063, 0.047, 16.552], [3.707, 10.494, 19.388], [7.074, 6.407, 24.529], [10.474, 2.226, 16.254], [7.072, 5.153, 22.944], [6.271, 4.134, 17.096], [8.827, 8.995, 23.436], [0.081, 1.156, 24.54], [3.355, 9.209, 14.406], [8.695, 1.063, 20.843], [7.096, 10.237, 20.912], [7.083, 2.628, 23.146], [8.822, 7.557, 24.96], [2.675, 2.311, 18.849], [2.741, 3.664, 20.99], [1.825, 8.995, 23.437], [3.574, 7.878, 23.149], [5.44, 2.355, 17.508], [4.926, 9.943, 16.661], [1.826, 5.115, 24.91], [8.83, 2.308, 24.966], [5.659, 6.254, 19.766], [0.075, 6.409, 24.533], [8.902, 2.855, 13.444], [8.006, 4.5, 12.623], [3.914, 7.083, 16.196], [7.188, 5.14, 20.723], [9.099, 10.11, 17.459], [9.839, 3.97, 18.648], [6.645, 9.432, 19.112], [2.986, 5.101, 16.413], [6.679, 6.288, 16.796], [7.486, 0.488, 15.157], [6.32, 8.313, 14.617], [10.32, 0.488, 14.542], [3.305, 1.701, 20.622], [7.821, 0.967, 18.136], [1.199, 3.425, 12.366], [3.12, 8.785, 16.788], [1.509, 1.284, 21.124], [8.196, 6.784, 19.088], [1.494, 4.934, 17.914], [9.031, 8.618, 14.282], [1.595, 7.761, 17.419], [2.334, 2.969, 16.235], [9.764, 4.859, 11.607], [10.209, 6.376, 18.439], [7.914, 8.669, 17.021], [2.817, 7.175, 12.741], [0.904, 8.921, 13.373], [5.655, 10.099, 14.407], [5.8, 1.27, 20.24], [4.963, 5.708, 12.991]]}, "structure_after_r2SCAN": {"cell_angstrom": [10.5, 10.5, 30.0], "elements": "O Si O O O Si Si Si Si O O Si O O O O Si O O O O O O Si O Si O O O O O Si O O O O Si O O Si O O Si O Si Si O O O Si Si Si Si O Si Si O Si O O O Si Si O O O O O O O O O O Hf O O O Hf Hf Hf O O O Hf O O O O Hf Hf Hf Hf O Hf Hf O O O O O Hf Hf O O O Hf Hf Hf O O O O O O O Hf O O O O O O O Hf O O Hf Hf Hf O O Hf O O O O Hf O O O O O O Hf O U O Te Te O O U O O O O U O O U O O O O O O O U O O O U O O", "tags": "100111011111110000011000110101110111101010111000010100011101000001110001222211122121211111112122112221212221222211121112211212122111221122112212111111111111111111111111111111", "positions_angstrom": [[5.676, 9.94, 12.201], [4.524, 10.298, 5.697], [1.972, 4.996, 6.242], [3.059, 0.02, 9.422], [1.168, 4.129, 9.818], [2.619, 2.722, 12.34], [3.104, 3.962, 6.813], [8.04, 7.14, 10.607], [5.849, 8.894, 10.996], [1.196, 8.609, 9.88], [7.708, 3.344, 16.212], [2.433, 8.69, 13.064], [2.286, 1.397, 13.232], [7.209, 4.011, 10.674], [4.598, 0.019, 7.335], [3.506, 0.895, 5.033], [0.924, 6.164, 6.708], [7.426, 4.479, 6.09], [9.435, 8.549, 8.407], [7.631, 6.418, 12.003], [7.43, 8.607, 10.78], [1.912, 10.171, 6.638], [0.801, 6.593, 8.277], [9.848, 1.529, 6.041], [9.716, 2.4, 10.836], [4.924, 4.252, 13.744], [3.828, 8.836, 5.472], [9.395, 10.399, 12.172], [4.62, 3.964, 6.146], [6.979, 4.022, 18.958], [4.869, 4.467, 15.365], [0.057, 7.692, 9.216], [3.237, 8.404, 7.991], [9.498, 6.501, 16.592], [3.373, 5.516, 10.718], [1.793, 5.486, 14.972], [1.962, 9.923, 10.418], [7.57, 10.186, 7.29], [3.557, 3.549, 13.351], [2.565, 8.672, 6.517], [0.874, 0.573, 10.626], [9.697, 3.078, 6.447], [9.948, 9.672, 13.533], [4.981, 7.552, 11.247], [4.0, 6.455, 11.879], [2.15, 1.126, 5.916], [9.974, 0.565, 7.354], [9.91, 5.659, 6.324], [6.497, 2.114, 6.677], [2.812, 4.26, 9.847], [7.138, 0.727, 6.106], [9.788, 0.777, 10.848], [8.919, 4.444, 6.796], [8.658, 4.427, 8.414], [4.135, 9.626, 8.619], [7.292, 4.735, 9.232], [5.402, 9.364, 9.521], [0.204, 3.68, 11.06], [6.092, 4.233, 8.292], [2.787, 9.555, 11.751], [2.488, 2.455, 6.812], [8.942, 10.105, 8.172], [6.124, 3.7, 6.749], [1.508, 7.546, 6.034], [8.492, 1.073, 5.261], [7.264, 6.348, 9.423], [8.841, 0.267, 9.646], [9.644, 7.121, 10.417], [3.309, 4.565, 8.278], [6.03, 0.002, 5.161], [0.724, 1.404, 5.184], [3.214, 2.923, 10.796], [3.415, 2.604, 23.062], [5.165, 3.721, 23.343], [-0.082, 5.131, 22.862], [5.158, 5.092, 24.812], [9.783, 9.262, 18.871], [5.488, 0.617, 18.191], [6.36, 7.53, 18.317], [6.918, 1.138, 24.453], [6.916, 10.381, 22.871], [8.349, 3.682, 21.116], [1.664, 10.342, 24.825], [8.63, 2.014, 15.11], [6.912, 7.855, 23.054], [5.181, 9.054, 21.267], [2.872, 6.702, 20.429], [4.828, 1.191, 14.341], [0.782, 2.912, 17.865], [3.417, 8.581, 20.41], [10.286, 10.346, 20.666], [1.505, 1.395, 15.081], [3.403, 5.132, 22.862], [7.913, 7.249, 15.284], [8.669, 3.72, 23.346], [8.662, 5.095, 24.813], [1.578, 9.192, 21.051], [4.089, 4.807, 17.957], [8.67, 10.342, 24.823], [5.166, 10.343, 24.826], [5.163, 8.973, 23.353], [3.822, 5.137, 20.032], [3.412, 10.38, 22.869], [6.28, 3.486, 13.381], [-0.082, 2.605, 23.064], [3.409, 6.383, 24.447], [1.666, 3.722, 23.35], [8.506, 2.568, 19.39], [-0.083, 10.382, 22.865], [-0.089, 7.856, 23.057], [5.169, 2.285, 24.873], [1.658, 7.535, 24.877], [0.134, 6.394, 20.036], [4.126, 8.186, 18.5], [8.667, 9.145, 21.252], [3.416, 1.136, 24.453], [5.356, 4.158, 21.119], [10.262, 1.446, 18.929], [8.119, 5.528, 14.358], [1.668, 2.285, 24.88], [5.163, 7.532, 24.875], [1.962, 0.054, 16.457], [3.559, 10.518, 19.358], [6.91, 6.385, 24.442], [10.361, 2.241, 16.182], [6.908, 5.131, 22.858], [6.171, 4.138, 17.026], [8.663, 8.973, 23.349], [-0.083, 1.134, 24.453], [3.299, 9.188, 14.361], [8.539, 1.053, 20.735], [6.948, 10.223, 20.839], [6.919, 2.606, 23.059], [8.659, 7.535, 24.874], [2.527, 2.265, 18.759], [2.658, 3.636, 20.848], [1.661, 8.973, 23.35], [3.411, 7.856, 23.063], [5.342, 2.346, 17.39], [4.833, 9.903, 16.586], [1.662, 5.093, 24.824], [8.666, 2.286, 24.88], [5.529, 6.293, 19.691], [-0.089, 6.387, 24.447], [8.928, 2.893, 13.411], [7.973, 4.499, 12.59], [3.764, 7.067, 16.083], [7.045, 5.126, 20.679], [9.006, 10.12, 17.388], [9.707, 3.99, 18.578], [6.538, 9.438, 19.016], [2.873, 5.069, 16.331], [6.571, 6.31, 16.718], [7.389, 0.492, 15.068], [6.254, 8.291, 14.52], [10.233, 0.463, 14.513], [3.171, 1.686, 20.532], [7.709, 0.969, 18.011], [1.177, 3.45, 12.325], [3.022, 8.778, 16.705], [1.373, 1.3, 21.054], [8.094, 6.798, 18.985], [1.394, 4.938, 17.867], [8.983, 8.59, 14.233], [1.458, 7.814, 17.325], [2.21, 2.987, 16.167], [9.722, 4.853, 11.558], [10.095, 6.389, 18.365], [7.835, 8.686, 16.94], [2.788, 7.154, 12.7], [0.86, 8.89, 13.351], [5.577, 10.076, 14.338], [5.679, 1.28, 20.118], [4.936, 5.658, 12.944]]}, "run_times": ["melt and quench of 2 cells with the learned potential PET-MAD, 64 runs (174 atoms): 2,227 to 6,177 s each on 4 vCPUs (AMD EPYC, Intel Xeon).", "r²SCAN relaxation, 127 runs (174 atoms): 573 to 6,241 s each on 16 vCPUs (AMD EPYC, Intel Xeon).", "HSE06 single point, 4 runs (174 atoms): 844 to 1,177 s each on 16 vCPUs (AMD EPYC)."]}